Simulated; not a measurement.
{"formula": "Tl2PuI4Br2", "space_group": "C2/m", "property": "relaxed structure and formation energy", "method": {"name": "r²SCAN+rVV10", "program": "dft", "known_error": "On compounds of Pa to Cm in our tests, with or without rVV10, it missed over 50 measured formation enthalpies by 0.07 to 0.08 eV per atom and 147 volumes by 2.2% on average."}, "notes": ["A learned potential took the relaxation's first steps, and DFT finished it. No distortion of lower symmetry was looked for, except any that an order of spins or orbitals brings, so the crystal may be unstable against one.", "The values with spin–orbit coupling rest on a further run, with no atom moved and the spins started along c. All the others leave it out. With Pa to Cm we haven't tested the coupling's effect on the formation energy against measurement, and it can differ much between functionals and between programs.", "The hull is built from a list of measured and predicted phases of these elements, in the same method. Most of those were relaxed by a learned potential and then loosely by DFT, which in a few left the potential's cell as it was.", "In our tests the cohesive energies of Th to Cm missed by up to 1 eV per atom.", "Without spin–orbit coupling, which lowers free atoms of Tl, Pb, Bi and Po, the cohesive energy is too high.", "The density takes Pu's mass number as 244.", "Our list of phases has no other structure of this formula, so none was compared.", "A partly filled 5f shell has several states in r²SCAN, and a calculation can end in one that is up to 0.1 eV per atom above the lowest, with another gap and another ranking of the magnetic orders.", "The moments on plutonium are the spins alone, without the orbital moment, which opposes the spin and is usually as large or larger. The real moments on plutonium, and their order, may be quite different, or they may vanish. With five 5f electrons plutonium's real moment is about 1 μB at most, and with six it is zero, so a larger spin here doesn't mean a larger real moment.", "Plutonium has no stable isotope, so this crystal is radioactive.", "r²SCAN+rVV10 can choose the wrong magnetic order, or give one to a crystal that really has none."], "caution": "Some of these results are doubtful; see the notes after them.", "values": {"formation_energy_eV_per_atom": -1.066, "energy_above_hull_meV_per_atom": 47, "cohesive_energy_eV_per_atom": 2.98, "band_gap_eV": 0.64, "gap_is_direct": false, "least_direct_gap_eV": 0.7, "density_g_per_cm3": 6.27, "volume_Å3_per_atom": 38.88, "magnetic_order": "ferromagnetic", "kind_of_order_is_decided_in_this_method": false, "net_moment_μB_per_formula_unit": 4.0, "formation_energy_with_spin_orbit_eV_per_atom": -1.035, "band_gap_with_spin_orbit_eV": 0.68, "dimensions_of_bonding": 3, "is_polar": false, "nearest_neighbours_Å": {"Pu–Br": 2.73, "Pu–I": 2.99, "Tl–Br": 3.38}, "neighbours": {"Tl": "1 Br at 3.38 Å and 4 I (2 at 3.56 and 2 at 3.58 Å) [4 more I at 4.24 to 4.32 Å]", "Pu": "2 Br at 2.73 Å and 4 I at 2.99 Å [PuBr₂I₄ octahedron]", "I": "1 Pu at 2.99 Å and 2 Tl at 3.56 and 3.58 Å", "Br": "1 Pu at 2.73 Å and 1 Tl at 3.38 Å"}, "lowest_mixture_of_other_formulas": [{"formula": "Tl2PuI6", "space_group": "P2_1/c", "share_of_atoms": 0.333, "formation_energy_eV_per_atom": -0.966, "structure_is_from": "Alexandria"}, {"formula": "PuBr3", "space_group": "C2/m", "share_of_atoms": 0.296, "formation_energy_eV_per_atom": -1.936, "structure_is_from": "the Materials Project"}, {"formula": "TlI", "space_group": "Cmcm", "share_of_atoms": 0.222, "formation_energy_eV_per_atom": -0.724, "structure_is_from": "the Materials Project"}, {"formula": "TlI3", "space_group": "Pnma", "share_of_atoms": 0.148, "formation_energy_eV_per_atom": -0.383, "structure_is_from": "the Materials Project"}], "energy_above_that_mixture_meV_per_atom": 47}, "structure": {"cell": {"a": 13.261, "b": 8.219, "c": 8.061, "beta": 127.19}, "sites": [["Tl", "4i", 0.2436, 0, 0.7394], ["Pu", "2a", 0, 0, 0], ["I", "8j", 0.0474, 0.258, 0.3008], ["Br", "4i", 0.2504, 0, 0.1654]], "relaxed_in": "r²SCAN+rVV10", "before_relaxation": {"source": "a calculated one from the Alexandria database", "space_group": "C2/m", "cell": {"a": 13.727, "b": 8.343, "c": 8.226, "beta": 124.16}, "sites": [["Tl", "4i", 0.2348, 0, 0.7068], ["Pu", "2a", 0, 0, 0], ["I", "8j", 0.0538, 0.2526, 0.302], ["Br", "4i", 0.2315, 0, 0.1223]]}}, "notes_on_the_results": {"notes": ["Another state ties with parallel spins, which are shown by convention.", "Through its 4 I and 1 Br, Tl shares edges with 2 Tl and 1 Pu, and corners with 3 Pu. Through its 4 I and 2 Br, Pu shares edges with 2 Tl, and corners with 6 Tl.", "The formation energy is relative to hcp Tl, distorted δ-Pu (not its usual form, antiferromagnetic in r²SCAN+rVV10, unlike the real metal), solid I₂ and solid Br₂.", "The magnetic order is undecided, since the lowest states are too close to rank with confidence. The spins lie 7.8 Å or more apart and hardly couple, so they would be paramagnetic at all but the lowest temperatures.", "The gap depends on the order: in r²SCAN+rVV10 and on the same k-points, another state, with opposed spins and no net moment, has a gap that is 0.05 eV wider.", "The band gap is indirect, from a point near k = (0.4, 0, 0.33) to the zone-boundary point k = (1, 0, −0.5). Both edges of the gap belong to the majority spin. The least direct gap within one spin lies at a point near k = (1.17, 0, −0.2). r²SCAN puts the filled 5f levels of plutonium too high and the empty ones too low, so the real gap may be much wider than r²SCAN's, as it was by 1.5 to 2 eV in our tests of three dioxides. Here k is in the reciprocal axes of the conventional cell.", "Spin–orbit coupling changes the gap by at most a third, and on average narrows the direct gaps by under a third of the least one, so the bands are taken not to be inverted by it."]}, "run_times": {"relaxation_and_ground_state": ["The learned potential PET-OMat, first guess at the structure, which DFT may not use (9 atoms): 12 s on 4 vCPUs (Intel Xeon).", "r²SCAN+rVV10 single point (9 atoms, 24 k-points, spin-polarised): 3.4 min on 4 vCPUs (Intel Xeon).", "r²SCAN+rVV10 single point, 14 runs (spin-polarised): from 27 s (9 atoms, 60 k-points, light settings) to 2.5 min (18 atoms, 36 k-points, light settings) on 16 vCPUs (Intel Xeon), summing to 15 min.", "r²SCAN+rVV10 relaxation, 5 runs (spin-polarised): from 68 s (9 atoms, 60 k-points, 2 steps) to 7.3 min (9 atoms, 48 k-points, 13 steps) on 16 vCPUs (Intel Xeon), summing to 18 min.", "r²SCAN+rVV10 single point with band energies, 3 runs (9 atoms, spin-polarised): from 46 s (36 k-points, bands at 15 k-points) to 63 s (128 k-points, bands at 115 k-points) on 16 vCPUs, summing to 2.7 min.", "r²SCAN+rVV10+SOC single point with band energies, 2 runs (9 atoms, 36 k-points): 3.7 min (bands at 15 k-points) and 17 min (with a search for the band edges over many further k-points) on 16 vCPUs (Intel Xeon).", "Together these used 15 vCPU-hours."]}}